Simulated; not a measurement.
{"formula": "MgCdSi2As4", "space_group": "I-4", "property": "point defect", "of": {"defect": "Si vacancy", "site": ["Si", "2d", 0, 0.5, 0.75]}, "method": {"name": "HSE06 supercell at one k-point, with the atoms held where r²SCAN left them after a search in PBEsol, and corrected for its size", "program": "VASP 6.6.1, with our DFT code for the band gap and the permittivities, and pydefect 0.10.1 for the correction", "known_error": "This sort of defect wasn't checked systematically, but donors' levels deeper than 0.1 eV were 0.3 eV from measured ones on average, and anion vacancies' 0.5 eV; it binds localised holes less deeply than our study in r²SCAN, by up to 2 eV in the widest gaps."}, "notes": ["At a charge of −2 or above, the vacancy's holes can bond the anions around it in many ways. So further starting structures brought those anions together, or moved one towards the empty site. The most promising new structures, if any, were also relaxed in r²SCAN, and count where it finds them clearly lower. A still lower one isn't ruled out.", "The remaining notes are on the crystal's structure and ground state.", "The gap in r²SCAN is typically 20 to 30% too narrow, by our tests."], "caution": "Some of these results are doubtful; see the notes after them.", "values": {"host_band_gap_eV": 1.88, "stable_charges": null, "transition_levels": [{"charges": "+2/0", "above_valence_band_eV": 0.6, "below_conduction_band_eV": 1.28}, {"charges": "0/-3", "above_valence_band_eV": null, "below_conduction_band_eV": null}, {"charges": "-3/-4", "above_valence_band_eV": null, "below_conduction_band_eV": null}]}, "structure": {"cell": {"a": 5.913, "c": 10.823}, "sites": [["Mg", "2a", 0, 0, 0], ["Cd", "2c", 0, 0.5, 0.25], ["Si", "2b", 0, 0, 0.5], ["Si", "2d", 0, 0.5, 0.75], ["As", "8g", 0.2114, 0.2535, 0.6229]], "relaxed_in": "r²SCAN", "starting_structure": "a calculated one from the Open Quantum Materials Database"}, "ground_state": {"method": "r²SCAN", "program": "our DFT code", "energy_above_hull_meV_per_atom": 0, "magnetic_order": "none"}, "notes_on_the_results": {"notes": ["Charges from +4 to −4 were calculated, in a supercell of 48 atoms whose images lie 10.8 Å apart. There, at one mean-value k-point, away from Γ, VASP relaxed 53 defect structures with PBEsol, and then, with r²SCAN, the best at each charge that the defect held. A relaxation stops, often at its first step in the second functional, once it is predicted to gain under 4 meV more in the first or 8 meV in the second, and that gain is counted. One that runs out of steps may have up to 50 meV left. The size correction (after Kumagai and Oba) uses a static permittivity of 12.0 to 12.3 by axis. Of two sites it is on the one that is lowest at a charge of −4, by 0.07 eV in PBEsol. Its other charges were started only there, and on another site its levels may differ.", "VASP then ran HSE06 on eight of the defect's structures and on the perfect cell, with the atoms held. Those are the states that were stable in r²SCAN or might become so, and the hybrid hasn't tested any other charge. The valence-band top is the perfect cell's highest level, moved by r²SCAN's step from its k-point to the true top, and the gap of 1.9 eV is HSE06's by our DFT code.", "A hybrid can put a charge's structures and spins in another order than r²SCAN does, and tends to favour bonds between anions. So any other one that r²SCAN had relaxed was to be repeated too, if by r²SCAN's differences of energy it would come within 0.2 eV of being stable in HSE06, within 0.5 eV at a charge that HSE06 hadn't yet run, or within 0.8 eV where it has more such bonds than r²SCAN's choice. That added two runs, at a charge of −2. For the charge of −2, a state with one more such bond and no unpaired electron lies 0.10 eV below the first one that HSE06 ran, and takes its place. r²SCAN had put it about as low as its own choice.", "The level (+2/0) lies 0.60 eV above the valence-band top and 1.28 eV below the conduction-band bottom. It takes more than one electron at once, but there the charge +1 lies 0.02 eV higher, so near that a negative U isn't shown.", "At a charge of −4, its 4 nearest As (at first 2.36 Å away) move about 0.2 Å inwards. At a charge of −3, with one unpaired electron and 62% of the atoms' spin on two As, its 4 nearest As (at first 2.36 Å away) move about 0.2 Å inwards. At a charge of 0, one As atom nearby moves 2.2 Å, into the empty site, and then has 3 As at 2.45 to 2.49 Å. At a charge of +2, one As atom nearby moves 2.1 Å, into the empty site, and then has 3 As at 2.45 to 2.47 Å.", "At a charge of 0 and +2 it has in effect become As on Si's site beside a vacancy of As. No barrier to that change was calculated, so a plain vacancy may persist, with other levels. Only the nearest neighbours are listed, so longer bonds may be left out.", "Separate calculations, on this crystal or similar ones, suggest that, at a charge of −4, the vacancy may have a lower structure than this search found, in which an atom of another element has left its own site for the empty one. So the values that this is estimated to change most aren't given, and others may be off by some tenths of an eV. The other values and notes are for the structures that were found, which may persist behind a barrier that wasn't calculated."]}, "run_times": {"this_property": ["Our DFT code, r²SCAN single point (8 atoms, 4×4×4 k-mesh): 8 s on 4 vCPUs (Intel Xeon 6975P-C).", "Our DFT code, HSE06 single point with band energies (8 atoms, 4×4×4 k-mesh, bands at 4 k-points): 51 s on 16 vCPUs (Intel Xeon).", "Our DFT code, r²SCAN single point with band energies (8 atoms, 5×5×5 k-mesh, bands at 4 k-points): 10 s on 4 vCPUs (Intel Xeon Platinum 8259CL).", "Our DFT code, r²SCAN DFPT Γ-point phonons, permittivity and Born charges with their ground state (8 atoms, 75 k-points, 7×7×7 k-mesh for the density and further k-points of its own for the field's response): 2.8 min on 4 vCPUs (Intel Xeon 6975P-C).", "pydefect, finite-size charge corrections, 69 runs: 1 to 4 s each on 4 vCPUs, summing to 2.9 min.", "Its runs, timed or not, include those on the perfect crystal, and the semilocal search for the defect's structures."]}}